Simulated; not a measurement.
{"formula": "Ti2CrAg", "space_group": "P4/mmm", "property": "orbital make-up of the electronic states", "method": {"name": "r²SCAN, with Löwdin's projections of the states", "program": "our DFT code", "known_error": "In our tests on 61 crystals, our DFT code and VASP agreed within 0.05 eV on a centre and 1 point on a share nine times in ten, but another choice of orbitals often changes a share by 10 to 60% of itself, and typically moves a centre by 0.1 eV, or by 0.3 for an early metal's d and 0.7 for a metal's p."}, "notes": ["Our DFT code projects the states on free atoms' orbitals, made orthogonal by Löwdin's method, and our own script averages over energy, so counts and shares are approximate.", "A shell's centre is the mean energy of the middle 80% of its filled states, over all its element's atoms, and its marks are the means around their 10% and 90% points. Its count includes its share of the bonds, so a formally empty shell has one too.", "Energies are from the Fermi level, and states are counted down to −12 eV, or −17 for Ti 3d and Cr 3d. A shell may have gaps between its marks, so its centre is a mean and needn't be a level. Weight in a distant band can pull a mark far out, and the centre too.", "Densities of states are of both spins, and are converged to about 5%, except beside narrow peaks and in dips. Those at the Fermi level are averaged over about 0.1 eV, so beside a steep edge they take in its tail.", "The rest of the states lies in shells that aren't named, such as most elements' outer s, or in no orbital, as between the atoms. Most metals' empty p shells aren't projected on, so their neighbours' counts and shares take in part of that weight.", "The remaining notes are on the crystal's structure and ground state.", "r²SCAN puts the magnetic metals Cr, Fe and Co too low in energy beside many of their compounds, so one that has been made can seem unstable, most of all where that element is among its competing phases.", "r²SCAN can give a metal moments that are too large, or that the real one lacks, and can choose the wrong order."], "values": {"filled_shells": {"Ti 3d": {"electrons_per_atom": 2.9, "centre_eV": -1.61, "lower_mark_eV": -3.8, "upper_mark_eV": -0.4}, "Cr 3d": {"electrons_per_atom": 5.1, "centre_eV": -1.96, "lower_mark_eV": -3.1, "upper_mark_eV": -0.9}, "Ag 4d": {"electrons_per_atom": 9.8, "centre_eV": -5.44, "lower_mark_eV": -6.2, "upper_mark_eV": -4.3}}, "states_at_the_fermi_level_per_eV_per_atom": 0.62, "mean_states_per_eV_per_atom_in_ranges_from_the_fermi_level": {"−1.5 to 0 eV": 0.9, "−0.3 to 0 eV": 0.59, "0 to 0.3 eV": 0.67, "0 to 1.5 eV": 1.22}, "shares_at_the_fermi_level_percent": {"Ti 3d": 64, "Cr 3d": 11, "Ag 4d": 2, "the rest": 23}, "states_at_the_fermi_level_per_eV_per_atom_of_its_element": {"Ti 3d": 0.8, "Cr 3d": 0.27, "Ag 4d": 0.052}}, "structure": {"cell": {"a": 2.949, "c": 7.401}, "sites": [["Ti", "2g", 0, 0, 0.2239], ["Cr", "1c", 0.5, 0.5, 0], ["Ag", "1d", 0.5, 0.5, 0.5]], "relaxed_in": "r²SCAN", "starting_structure": "a calculated one from the Alexandria database"}, "ground_state": {"method": "r²SCAN", "program": "our DFT code", "energy_above_hull_meV_per_atom": 76, "magnetic_order": "ferrimagnetic"}, "notes_on_the_results": {"notes": ["Within 1.5 eV of the Fermi level the density of states, per eV and atom and averaged over about 0.1 eV, is highest (1.53) at +1.40 eV. Within 1.5 eV of the Fermi level it is lowest (0.55) at −0.45 eV."]}, "run_times": {"this_property": ["Our DFT code, r²SCAN single point with density of states (4 atoms, 720 k-points, 4,356-point k-mesh for the density of states, spin-polarised): 89 s on 4 vCPUs (Intel Xeon)."]}}